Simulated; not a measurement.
{"formula": "Mg3Rh3Ga", "space_group": "Cmmm", "property": "electric field gradients and quadrupole couplings", "method": {"name": "r²SCAN", "program": "dft", "known_error": "In our tests on 74 crystals, 83 quadrupole couplings of various elements lay typically 10% from the measured ones, and within 25% four times in five, though small ones can be far off."}, "notes": ["The gradients are for atoms at rest. Vzz is the tensor's principal value of largest size. A coupling is the size of eQVzz/h, for the isotope's tabulated quadrupole moment Q (Stone, IAEA, INDC(NDS)-0833, 2021). A site's number counts its element's sites in the structure's order."], "caution": "Some of these results are doubtful; see the notes after them.", "values": {"sites": {"Mg1": {"Vzz_1e21_V_per_m2": 1.51, "asymmetry": 0.86, "isotope": "25Mg", "quadrupole_coupling_size_MHz": 7.28, "highest_NQR_line_MHz": 1.97}, "Mg2": {"Vzz_1e21_V_per_m2": 1.8, "asymmetry": 0.83, "isotope": "25Mg", "quadrupole_coupling_size_MHz": 8.65, "highest_NQR_line_MHz": 2.35}, "Mg3": {"Vzz_1e21_V_per_m2": -1.61, "asymmetry": 0.85, "isotope": "25Mg", "quadrupole_coupling_size_MHz": 7.74, "highest_NQR_line_MHz": 2.1}, "Rh1": {"Vzz_1e21_V_per_m2": -0.91, "asymmetry": 0.97}, "Rh2": {"Vzz_1e21_V_per_m2": 7.63, "asymmetry": 0.59}, "Ga": {"Vzz_1e21_V_per_m2": 5.05, "asymmetry": 0.51, "Vzz_axis": "along b", "isotope": "69Ga", "quadrupole_coupling_size_MHz": 20.9, "highest_NQR_line_MHz": 10.9}}}, "structure": {"cell": {"a": 8.358, "b": 8.914, "c": 6.096}, "sites": [["Mg", "4g", 0.2518, 0, 0], ["Mg", "4h", 0.2738, 0, 0.5], ["Mg", "4i", 0, 0.243, 0], ["Rh", "4k", 0, 0, 0.2588], ["Rh", "8m", 0.25, 0.25, 0.2612], ["Ga", "4j", 0, 0.2292, 0.5]], "relaxed_in": "r²SCAN", "starting_structure": "a calculated one from the Alexandria database"}, "ground_state": {"method": "r²SCAN", "program": "dft", "energy_above_hull_meV_per_atom": 28, "magnetic_order": "none"}, "notes_on_the_results": {"notes": ["By Löwdin's projections, Ga's p orbital along the axis of Vzz holds 0.83 electrons, and the two across it 0.87 each on average. These counts move charge from anions to cations, so they compare only between sites with like neighbours, and to about 0.03 electron. In our tests an imbalance of under 0.2 electron followed the gradient poorly.", "At Mg1, Mg2, Mg3, Rh1 and Rh2, a coarser mesh of k-points may change the gradient by up to a quarter, or by 0.04 × 10²¹ V/m² where it is small.", "Where the asymmetry is near 1, Vzz's sign and axis say little."]}, "run_times": {"this_property": ["r²SCAN single point with electric field gradients, 2 runs (14 atoms): 10 s (384 k-points) and 14 s (864 k-points) on 16 vCPUs (AMD EPYC).", "r²SCAN single point (14 atoms, 384 k-points): 15 s on 16 vCPUs (AMD EPYC).", "Together these used 10 vCPU-minutes."]}}